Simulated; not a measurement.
{"formula": "LaZnIn2", "space_group": "Cmcm", "property": "plasma frequency and Fermi velocity", "method": {"name": "r²SCAN", "program": "The DFT code and BoltzTraP2 26.3.1", "known_error": "In our tests on 28 metals, its plasma frequencies missed the measured ones by 13% in the median and were mostly too high, most of all in the magnets Fe and FeSn, at 1.7 and 2.6 times the measured."}, "notes": ["BoltzTraP2 interpolated the bands from 460 irreducible k-points. The sums over the Fermi surface are at 300 K, without spin–orbit coupling. The plasma frequency is Drude's, unscreened. All electrons are taken to have one mean free path λ, which isn't calculated. Correlations that make electrons heavier are left out."], "structure": {"cell": {"a": 4.672, "b": 11.456, "c": 7.425}, "sites": [["La", "4c", 0, 0.0873, 0.25], ["Zn", "4c", 0, 0.7997, 0.25], ["In", "8f", 0, 0.3731, 0.052]], "relaxed_in": "r²SCAN", "starting_structure": "a calculated one from the Alexandria database"}, "values": {"plasma_frequency_eV": 3.37, "rms_fermi_velocity_1e5_m_per_s": 4.76, "resistivity_times_mean_free_path_1e-16_ohm_m2": 22.1, "lowest_plasma_frequency_eV": 3.03, "highest_plasma_frequency_eV": 3.86, "resistivity_times_mean_free_path_along_best_axis_1e-16_ohm_m2": 18.6, "resistivity_times_mean_free_path_along_worst_axis_1e-16_ohm_m2": 26.6}, "ground_state": {"method": "r²SCAN", "program": "dft", "energy_above_hull_meV_per_atom": 101, "magnetic_order": "none"}, "notes_on_the_results": {"notes": ["The plasma frequency is 3.86 eV along b, 3.16 along c and 3.03 along a, with a root mean square of 3.37. On their own k-mesh, these sums have 0.48 states per eV and atom at the Fermi level.", "The resistivity times λ is 18.6 × 10⁻¹⁶ Ω m² along b, 22.6 along c and 26.6 along a, with a harmonic mean of 22.1."]}, "run_times": {"this_property": ["r²SCAN single point with band energies (8 atoms, 240 k-points, bands at 83 k-points): 38 s on 4 vCPUs (Intel Xeon).", "r²SCAN single point with band energies, 4 runs (8 atoms, 240 k-points): from 6 s (bands at 192 k-points) to 54 s (bands at 320 k-points) on 16 vCPUs, summing to 1.9 min.", "BoltzTraP2, band interpolation and Boltzmann transport, 3 runs (8 atoms, 6 bands): from 4 s (83 irreducible k-points) to 6 s (460 irreducible k-points) on 4 vCPUs (Intel Xeon), summing to 14 s.", "Together these used 33 vCPU-minutes."]}}